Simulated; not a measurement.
{"formula": "Zn2SeS", "space_group": "P-4m2", "property": "thermal expansion", "method": {"name": "the quasi-harmonic approximation to first order (Grüneisen's relation), by finite displacements in r²SCAN", "program": "The DFT code for the forces and stresses, with our own scripts for the phonons and their sums", "known_error": "In our test of r²SCAN on 31 insulators without moments, mostly simple and all bonded in three dimensions, the mean coefficient near 300 K was typically 9% from the measured one, and nine in ten were within 20%, while the seven whose axes were compared, all uniaxial, were typically 1 × 10⁻⁶/K off along an axis and 4 at worst, which a crystal that expands more may exceed."}, "notes": ["The phonons are frozen waves at 8 special wavevectors, in supercells of up to 24 atoms, with the crystal pulled and pushed by up to 0.8%.", "The modes and the stiffness are kept as at 0 K, so above 300 K a real crystal's coefficient usually rises further than these do.", "The full quasi-harmonic approximation, which lets the crystal soften as it swells and here, as a simplification, takes each frequency as a straight line in the strain, tends to overshoot in insulators.", "The listed modes are at the volume of 0 K, and their Grüneisen parameters are for pressure from all sides. A single mode's is less sure than a group's, above all at a low frequency.", "Left out are defects, melting and other changes of phase, and any anharmonicity beyond the modes' shift with strain.", "A mean coefficient is over the directions, and at one temperature unless a range is named. The bulk moduli are Reuss's bound. Those at 0 and 300 K are the static lattice's at those temperatures' volumes, so they have only the softening that comes from swelling. The modes are grouped by frequency, and their Grüneisen parameters are weighted by heat capacity. Those, the thermal pressures and any compliances are at the volume of 0 K with zero-point motion, and the mean coefficient is the thermal pressure over three times the modulus there.", "Wavevectors q are in the reciprocal axes of the conventional cell.", "The remaining notes are on the crystal's structure and ground state.", "The gap in r²SCAN is typically 20 to 30% too narrow, by our tests."], "structure": {"cell": {"a": 3.909, "c": 5.527}, "sites": [["Zn", "2g", 0, 0.5, 0.2629], ["Se", "1a", 0, 0, 0], ["S", "1c", 0.5, 0.5, 0.5]], "relaxed_in": "r²SCAN", "starting_structure": "a calculated one from the Materials Project"}, "values": {"mean_linear_expansion_at_300_K_1e-6_per_K": 7.7, "expansion_by_axis_at_300_K_1e-6_per_K": {"a": 7.8, "b": 7.8, "c": 7.4}, "thermal_pressure_by_axis_at_300_K_MPa_per_K": {"a": 1.6, "b": 1.6, "c": 1.6}, "compliances_at_0_K_per_TPa": {"S11 + S12": 11.5, "S13": -6.73, "S33": 18.2}, "mean_linear_expansion_by_temperature_1e-6_per_K": {"100 K": 3.3, "200 K": 6.6, "300 K": 7.7, "400 K": 8.1, "500 K": 8.3, "700 K": 8.4, "1000 K": 8.5, "1300 K": 8.6}, "mean_linear_expansion_from_300_to_1000_K_1e-6_per_K": 8.3, "fully_quasi_harmonic_expansion_at_300_K_1e-6_per_K": 7.9, "mean_gruneisen_parameter_at_300_K": 0.89, "mean_frequency_by_third_of_the_modes_cm-1": {"lowest": 78, "middle": 188, "highest": 278}, "gruneisen_parameter_by_third_of_the_modes": {"lowest": -0.2, "middle": 1.4, "highest": 1.6}, "part_of_mean_expansion_by_third_of_the_modes_1e-6_per_K": {"lowest": -0.6, "middle": 4.0, "highest": 4.3}, "thermal_pressure_at_300_K_MPa_per_K": 1.6, "zero_point_swelling_percent_of_volume": 0.47, "volume_at_300_K_Å3_per_atom": 21.29, "density_at_300_K_g_per_cm3": 4.71, "static_bulk_modulus_GPa": 71, "bulk_modulus_at_0_K_GPa": 70, "bulk_modulus_at_300_K_GPa": 69, "heat_capacity_at_constant_pressure_at_300_K_J_per_K_mol_atoms": 23.3, "specific_heat_at_300_K_J_per_g_K": 0.385, "calculated_wavevectors": [{"at": "q = (1/6, 0, 1/6)", "percent_of_zone": 14.8, "modes_as_cm-1_and_gruneisen_parameter": [[38, -0.4], [38, -0.3], [81, -0.6], [85, 0.8], [98, 0.3], [185, 1.18], [212, 1.74], [213, 1.6], [231, 1.53], [277, 1.97], [287, 1.53], [316, 1.34]]}, {"at": "q = (1/6, 0, 1/2)", "percent_of_zone": 7.4, "modes_as_cm-1_and_gruneisen_parameter": [[62, -0.7], [72, -0.1], [74, -0.1], [79, 0.3], [129, 1.1], [149, 1.2], [212, 1.77], [216, 1.75], [236, 1.38], [277, 1.95], [289, 1.68], [312, 1.24]]}, {"at": "q = (1/2, 0, 1/6)", "percent_of_zone": 7.4, "modes_as_cm-1_and_gruneisen_parameter": [[63, -0.9], [74, -0.5], [89, 0.2], [89, 0.1], [160, 1.1], [169, 0.9], [211, 1.79], [216, 1.8], [227, 1.42], [275, 2.0], [294, 1.59], [315, 1.42]]}, {"at": "R", "percent_of_zone": 3.7, "modes_as_cm-1_and_gruneisen_parameter": [[59, -1.2], [61, -1.3], [65, -0.9], [68, -0.9], [180, 0.77], [188, 0.85], [212, 1.77], [215, 1.85], [220, 1.7], [275, 2.01], [289, 1.61], [303, 1.55]]}, {"at": "q = (1/3, 1/6, 1/6)", "percent_of_zone": 29.6, "modes_as_cm-1_and_gruneisen_parameter": [[68, -0.5], [75, 0.0], [87, 0.0], [103, 0.1], [140, 1.1], [177, 1.17], [209, 1.64], [218, 1.79], [227, 1.6], [280, 1.69], [298, 1.65], [312, 1.46]]}, {"at": "q = (1/3, 1/6, 1/2)", "percent_of_zone": 14.8, "modes_as_cm-1_and_gruneisen_parameter": [[68, -0.7], [68, -0.7], [87, 0.1], [94, 0.3], [159, 1.0], [169, 1.1], [215, 1.68], [218, 1.65], [220, 1.78], [284, 1.68], [296, 1.59], [304, 1.6]]}, {"at": "q = (1/2, 1/3, 1/6)", "percent_of_zone": 14.8, "modes_as_cm-1_and_gruneisen_parameter": [[78, -0.9], [82, -0.6], [92, -0.2], [97, 0.2], [183, 1.25], [185, 1.17], [215, 1.75], [217, 1.55], [221, 1.73], [289, 1.67], [302, 1.68], [304, 1.54]]}, {"at": "q = (1/2, 1/3, 1/2)", "percent_of_zone": 7.4, "modes_as_cm-1_and_gruneisen_parameter": [[84, -0.3], [86, -0.1], [100, -0.1], [110, 0.4], [175, 1.2], [179, 1.16], [213, 1.59], [213, 1.55], [219, 1.89], [291, 1.66], [305, 1.66], [305, 1.57]]}]}, "ground_state": {"method": "r²SCAN", "program": "dft", "energy_above_hull_meV_per_atom": 10, "magnetic_order": "none"}, "notes_on_the_results": {"notes": ["As a check, a set that samples the zone more coarsely (6 special wavevectors, in supercells of up to 16 atoms) gives a mean coefficient of 7.6 × 10⁻⁶/K and a mean Grüneisen parameter of 0.88, both at 300 K. Along an axis the two sets' coefficients differ by up to 0.6 × 10⁻⁶/K. Both sets were chosen by the learned potentials PET-OMAD and PET-MAD, which give 8.1 and 8.3 × 10⁻⁶/K for the mean coefficient at 300 K, on structures that the potentials relaxed and DFT didn't.", "In the coarser set of wavevectors, the Grüneisen parameters of the groups of modes differ by up to 0.04, and their mean frequencies by up to 1%.", "Modes with a negative Grüneisen parameter cancel 10% of what the rest adds to the mean coefficient. In the coarser set that share is 12%.", "In DFT the crystal has no imaginary mode at the wavevectors that were calculated for these numbers, near the volume that zero-point motion gives it. It is stable throughout the zone in the learned potentials PET-OMAD, PET-MAD and PET-OMat, on structures that the potentials relaxed and DFT didn't.", "A separate calculation of its harmonic spectrum, by frozen waves, found no imaginary mode at its own wavevectors."]}, "run_times": {"this_property": ["The learned potential PET-OMAD, relaxation, and quasi-harmonic phonons in supercells (4-atom unit cell): 74 s on 4 vCPUs (AMD EPYC).", "The learned potential PET-MAD, relaxation, and quasi-harmonic phonons in supercells (4-atom unit cell): 1.7 min on 4 vCPUs (AMD EPYC).", "The learned potential PET-OMat, relaxation, and quasi-harmonic phonons in supercells (4-atom unit cell): 56 s on 4 vCPUs (AMD EPYC).", "r²SCAN single point (4 atoms, 256 k-points): 8 s on 4 vCPUs (AMD EPYC).", "r²SCAN single point, 27 runs: from 6 s (4 atoms, 256 k-points) to 23 s (8 atoms, 128 k-points) on 4 vCPUs (AMD EPYC), summing to 7.1 min.", "r²SCAN single point, 284 runs: from 10 s (16 atoms, 60 k-points) to 28 s (24 atoms, 48 k-points) on 16 vCPUs (AMD EPYC), summing to 88 min.", "Together these used 24 vCPU-hours."]}}